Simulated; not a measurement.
{"formula": "Tl2PtU3O12", "space_group": "R-3m", "property": "refractive index and optical absorption", "method": {"name": "r²SCAN by independent particles, moved to HSE06's gap, without excitons, local fields, phonons or spin–orbit coupling", "program": "dft", "known_error": "In our tests on 54 crystals with direct gaps over 1.2 eV, it missed the refractive index measured below the gap by 3% on average, while Abbe numbers were about a quarter too high, and absorption near the edge was often only half the measured."}, "notes": ["If this gap lies between the filled and the empty d levels of Pt, excitations within that shell can absorb light far below it.", "The onsets share the error of HSE06's gap. In our three tests on gaps that end in an empty f level, HSE06 without spin–orbit coupling lay 0 to 1.1 eV above the measured optical gap.", "Coordinates of k are in the reciprocal axes of the conventional cell.", "The remaining notes are on the crystal's structure and ground state.", "Where empty 5f levels set the gap, that in r²SCAN can be far narrower than a hybrid functional's, and we haven't tested it against measurement.", "With spin–orbit coupling a gap in r²SCAN is usually too narrow, so it needn't be nearer the real one than the gap without."], "caution": "Some of these results are doubtful; see the notes after them.", "values": {"refractive_index_at_long_wavelengths": 2.17, "electronic_permittivity": 4.73, "refractive_index_at_589_nm": 2.27, "refractive_index_at_589_nm_by_polarisation": {"across c": 2.23, "along c": 2.34}, "birefringence_at_long_wavelengths": 0.099, "birefringence_at_589_nm": 0.11, "abbe_number": 17, "onset_of_direct_absorption_at_1_per_μm_eV": 3.51, "onset_above_band_gap_eV": 0.53, "onset_of_direct_absorption_at_10_per_μm_eV": 3.69, "direct_absorption_at_589_nm_per_μm": 0, "efficiency_of_an_ideal_solar_cell_0.5_μm_thick_by_direct_absorption_percent": 1.7}, "structure": {"cell": {"a": 7.902, "c": 17.974}, "sites": [["Tl", "6c", 0, 0, 0.338], ["Pt", "3a", 0, 0, 0], ["U", "9d", 0.5, 0, 0.5], ["O", "18h", 0.1202, 0.8798, 0.9388], ["O", "18h", 0.122, 0.878, 0.1975]], "relaxed_in": "r²SCAN", "starting_structure": "a calculated one from the Alexandria database"}, "ground_state": {"method": "r²SCAN", "program": "dft", "energy_above_hull_meV_per_atom": 65, "magnetic_order": "none"}, "notes_on_the_results": {"notes": ["Every transition is moved up by 1.53 eV, which makes the least direct gap 2.97 eV, as in HSE06. That is also its band gap.", "The transition across r²SCAN's least direct gap, at the zone-boundary point k = (0, 0, 1.5), is forbidden or nearly so: its Kane energy 2|p|²/m is under 0.01 eV. The first transition at that point whose mean Kane energy is 1 eV or more lies 2.86 eV higher.", "Direct absorption that is under 1 per μm, but can still matter in a thick piece, begins at the least direct gap of 2.97 eV.", "Some polarisation reaches 1 per μm at 3.42 eV, and at 3.61 eV all of them do, a spread of 0.19 eV. By axis, it is first reached at 3.42 eV across c and 3.61 eV along c. In between, the strongest absorption falls back to 1.0 per μm, at 3.48 eV.", "Up to 10 eV, the mean ε₂, smoothed by 0.1 eV, has peaks of 4.4 at 5.8 eV and 6.9 at 8.2 eV.", "Sunlight (AM1.5G) offers 2.0 mA/cm² above the band gap of 2.97 eV, of which a film 500 nm thick on a mirror, with no reflection at its front, absorbs 0.7. With only the radiative loss of a perfect absorber with that gap, a film's efficiency would be 1.7%. That is as uncertain as the absorption near the edge.", "The shift exceeds the gap that it corrects, so the strength of the absorption near the edge is uncertain. With an empty 5f shell, the real absorption can begin far under HSE06's gap. UO₃'s begins about 1 eV under it (Wei et al., Chem. Sci. 16, 6744, 2025), and uranyl salts absorb from 2.5 eV (Skrodzki et al., Sci. Rep. 8, 11629, 2018), though our HSE06 gives UO₂F₂ a gap of 5.0 eV. If p, d or f levels of Tl, Pt and uranium form a band edge, spin–orbit coupling mixes them, which can brighten a weak or forbidden transition, though not one that parity forbids, and can shrink the spread between polarisations. r²SCAN misplaces the f levels of uranium, so the transitions from or to them are unreliable.", "Spin–orbit coupling, which is left out, narrows the least direct gap by 0.25 eV, and may move the onsets by as much. The Abbe number would be lower, with the edge so near to blue light."]}, "run_times": {"this_property": ["HSE06 single point (18 atoms, 4×4×4 k-mesh): 79 s on 16 vCPUs (Intel Xeon).", "r²SCAN single point with independent-particle optics (18 atoms, 4×4×4 k-mesh, 185 bands, k·p interpolation between the k-points): 1.8 min on 4 vCPUs (Intel Xeon).", "r²SCAN single point with independent-particle optics (18 atoms, 4×4×4 k-mesh, 1 k-point for the optics, 66 empty bands): 42 s on 4 vCPUs (Intel Xeon).", "Together these used 31 vCPU-minutes."]}}